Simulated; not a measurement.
{"formula": "Ti2AlB2", "space_group": "P4/mbm", "property": "plasma frequency and Fermi velocity", "method": {"name": "r²SCAN", "program": "The DFT code and BoltzTraP2 26.3.1", "known_error": "In our tests on 28 metals, its plasma frequencies missed the measured ones by 13% in the median and were mostly too high, most of all in the magnets Fe and FeSn, at 1.7 and 2.6 times the measured."}, "notes": ["BoltzTraP2 interpolated the bands from 448 irreducible k-points. The sums over the Fermi surface are at 300 K, without spin–orbit coupling. The plasma frequency is Drude's, unscreened. All electrons are taken to have one mean free path λ, which isn't calculated. Correlations that make electrons heavier are left out."], "caution": "The crystal's structure or ground state is in some doubt; see the notes after the results.", "values": {"plasma_frequency_eV": 2.91, "rms_fermi_velocity_1e5_m_per_s": 3.47, "resistivity_times_mean_free_path_1e-16_ohm_m2": 20.5, "lowest_plasma_frequency_eV": 2.2, "highest_plasma_frequency_eV": 3.97, "resistivity_times_mean_free_path_along_best_axis_1e-16_ohm_m2": 10.5, "resistivity_times_mean_free_path_along_worst_axis_1e-16_ohm_m2": 39.3}, "structure": {"cell": {"a": 5.743, "c": 3.378}, "sites": [["Ti", "4g", 0.1762, 0.6762, 0], ["Al", "2b", 0, 0, 0.5], ["B", "4h", 0.3926, 0.8926, 0.5]], "relaxed_in": "r²SCAN", "starting_structure": "a calculated one from the Alexandria database"}, "ground_state": {"method": "r²SCAN", "program": "dft", "energy_above_hull_meV_per_atom": 88, "magnetic_order": "none"}, "notes_on_the_results": {"notes": ["The plasma frequency is 2.20 eV in the ab plane and 3.97 along c, with a root mean square of 2.91. On their own k-mesh, these sums have 0.30 states per eV and atom at the Fermi level.", "The resistivity times λ is 39.3 × 10⁻¹⁶ Ω m² in the ab plane and 10.5 along c, with a harmonic mean of 20.5.", "The remaining notes are on the crystal's structure and ground state.", "Another structure of this formula, one from Alexandria in space group Cmmm, lies 63 meV per atom below the crystal."]}, "run_times": {"this_property": ["r²SCAN single point with band energies (10 atoms, 384 k-points, bands at 80 k-points): 19 s on 4 vCPUs (Intel Xeon).", "r²SCAN single point with band energies, 4 runs (10 atoms, 384 k-points): from 7 s to 11 s (both of those: bands at 320 k-points) on 16 vCPUs (Intel Xeon), summing to 35 s.", "BoltzTraP2, band interpolation and Boltzmann transport, 3 runs (10 atoms, 5 bands): from 2 s (80 irreducible k-points) to 4 s (448 irreducible k-points) on 4 vCPUs (AMD EPYC), summing to 10 s.", "Together these used 11 vCPU-minutes."]}}